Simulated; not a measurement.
{"formula": "Sr3Cu2Sc2O5Se2", "space_group": "I4/mmm", "property": "phonon spectrum", "method": {"name": "harmonic phonons by finite displacements in r²SCAN", "program": "Our DFT code for the forces and phonopy 4.13 for the interpolation, with our own scripts for the force constants and sums", "known_error": "In our tests of r²SCAN, 11 of 136 crystals with a measured structure had an imaginary mode, and in 7 crystals whose lowest mode was at 20i to 73i cm⁻¹, VASP's lay within 9 cm⁻¹ of it."}, "notes": ["The force constants are from frozen waves at 4 distinct wavevectors, on a superlattice that is at least 8 Å across.", "The LO–TO splitting is from Born charges and ε∞ found by perturbation theory in our DFT code with r²SCAN.", "The optical frequencies at Γ are without the shift of the longitudinal modes.", "The zone's boundary is listed only where a wave doubles the cell.", "The dispersion's lines are in the reciprocal axes of the conventional cell, and run from Γ up to the wave that doubles the primitive cell. A point with * is interpolated, which is least sure for the lowest branches, and can make a real mode imaginary. At ζ = 0 the longitudinal modes have their shift for that direction. On a superlattice under 10 Å across, a low mode with * can be off by half or more, as one was in our test of HfVGe.", "A negative frequency is an imaginary one.", "Wavevectors q are in the reciprocal axes of the conventional cell.", "The remaining notes are on the crystal's structure and ground state.", "r²SCAN binds monovalent Cu in oxides too weakly against divalent Cu and the metal, by about 0.1 eV for each Cu atom in our test against measurement. So it makes Cu₂O unstable against CuO and Cu, though the real one is stable.", "r²SCAN puts Cu's and Ag's filled d levels too high, so such a compound's gap is typically 0.8 to 1.5 eV too narrow, and can close."], "caution": "Some of these results are doubtful; see the notes after them.", "structure": {"cell": {"a": 4.1, "c": 26.681}, "sites": [["Sr", "2a", 0, 0, 0], ["Sr", "4e", 0, 0, 0.1399], ["Cu", "4d", 0, 0.5, 0.25], ["Sc", "4e", 0, 0, 0.4261], ["O", "2b", 0, 0, 0.5], ["O", "8g", 0, 0.5, 0.0834], ["Se", "4e", 0, 0, 0.3045]], "relaxed_in": "r²SCAN", "starting_structure": "a calculated one from the Open Quantum Materials Database"}, "values": {"has_imaginary_modes": true, "most_imaginary_frequency_cm-1": -66, "most_imaginary_at": "q = (1/2, 1/2, 0)", "highest_frequency_cm-1": 812, "optical_frequencies_at_gamma_cm-1": [19, 19, 25, 25, 66, 67, 67, 81, 81, 97, 113, 124, 126, 126, 158, 159, 159, 162, 162, 182, 184, 196, 196, 205, 218, 228, 228, 280, 306, 306, 311, 311, 349, 487, 519, 519, 520, 520, 748], "highest_longitudinal_frequency_at_gamma_cm-1": 812, "frequencies_at_zone_boundary_cm-1": {"q = (1/2, 1/2, 0)": [-66, -64, 45, 53, 54, 56, 58, 74, 75, 84, 84, 135, 138, 138, 138, 139, 140, 141, 142, 163, 166, 167, 169, 174, 177, 210, 246, 246, 313, 314, 356, 390, 391, 410, 410, 446, 453, 500, 502, 609, 709, 759], "q = (1/2, 0, 1/2)": [6, 28, 44, 44, 51, 66, 73, 80, 80, 86, 111, 118, 128, 128, 140, 142, 142, 148, 152, 156, 163, 176, 179, 190, 224, 235, 258, 267, 291, 292, 294, 323, 324, 339, 391, 448, 471, 503, 505, 582, 660, 747], "q = (0, 0, 1)": [11, 11, 19, 19, 37, 37, 55, 57, 57, 57, 83, 83, 97, 129, 129, 133, 137, 154, 154, 166, 166, 170, 175, 193, 196, 196, 205, 217, 228, 228, 280, 306, 306, 311, 311, 439, 487, 519, 519, 520, 520, 812]}, "dispersion_cm-1": {"(ζ, 0, 0)": {"ζ = 0": [0, 0, 0, 19, 25, 25, 53, 66, 67, 75, 81, 81, 97, 113, 124, 126, 130, 158, 159, 162, 162, 179, 182, 184, 196, 196, 205, 218, 228, 231, 280, 306, 306, 311, 349, 383, 487, 519, 519, 520, 594, 748], "ζ = 5/12*": [-9, 26, 41, 45, 49, 67, 76, 79, 82, 86, 103, 123, 124, 125, 137, 141, 147, 148, 148, 156, 164, 178, 181, 186, 223, 236, 257, 258, 288, 291, 298, 321, 322, 334, 395, 440, 466, 505, 506, 578, 657, 747], "ζ = 1/2*": [2, 28, 43, 44, 51, 69, 71, 80, 80, 86, 110, 119, 128, 128, 140, 142, 143, 149, 151, 156, 163, 175, 180, 190, 225, 235, 258, 267, 291, 292, 294, 323, 323, 339, 391, 448, 471, 503, 505, 582, 660, 747], "ζ = 1": [11, 11, 19, 19, 37, 37, 55, 57, 57, 57, 83, 83, 97, 129, 129, 133, 137, 154, 154, 166, 166, 170, 175, 193, 196, 196, 205, 217, 228, 228, 280, 306, 306, 311, 311, 439, 487, 519, 519, 520, 520, 812]}, "(ζ, ζ, 0)": {"ζ = 0": [0, 0, 0, 19, 25, 25, 53, 66, 67, 75, 81, 81, 97, 113, 124, 126, 130, 158, 159, 162, 162, 179, 182, 184, 196, 196, 205, 218, 228, 231, 280, 306, 306, 311, 349, 383, 487, 519, 519, 520, 594, 748], "ζ = 1/4*": [28, 32, 40, 51, 66, 68, 70, 70, 80, 82, 93, 97, 113, 125, 141, 142, 144, 151, 154, 165, 167, 172, 174, 180, 222, 223, 233, 281, 282, 294, 308, 318, 332, 352, 400, 419, 442, 509, 511, 576, 660, 747], "ζ = 1/2": [-66, -64, 45, 53, 54, 56, 58, 74, 75, 84, 84, 135, 138, 138, 138, 139, 140, 141, 142, 163, 166, 167, 169, 174, 177, 210, 246, 246, 313, 314, 356, 390, 391, 410, 410, 446, 453, 500, 502, 609, 709, 759]}, "(0, 0, ζ)": {"ζ = 0": [0, 0, 0, 19, 19, 25, 25, 67, 67, 81, 81, 90, 97, 124, 126, 126, 138, 159, 159, 162, 162, 163, 184, 192, 196, 196, 205, 218, 228, 228, 280, 306, 306, 311, 311, 439, 487, 519, 519, 520, 520, 812], "ζ = 1/2*": [9, 9, 19, 19, 29, 30, 30, 63, 63, 79, 82, 82, 97, 127, 127, 129, 138, 156, 156, 165, 165, 166, 180, 192, 196, 196, 205, 217, 228, 228, 280, 306, 306, 311, 311, 439, 487, 519, 519, 520, 520, 812], "ζ = 1": [11, 11, 19, 19, 37, 37, 55, 57, 57, 57, 83, 83, 97, 129, 129, 133, 137, 154, 154, 166, 166, 170, 175, 193, 196, 196, 205, 217, 228, 228, 280, 306, 306, 311, 311, 439, 487, 519, 519, 520, 520, 812]}}, "density_of_states": {"bin_width_cm-1": 50, "percent_of_modes": [9, 16, 16, 16, 7, 7, 7, 4, 4, 2, 5, 2, 1, 1, 2, 1, 0], "percent_imaginary": 0.9}, "mean_frequency_cm-1": null, "zero_point_energy_meV_per_atom": null, "vibrational_entropy_J_per_K_mol_atoms": null, "isochoric_heat_capacity_J_per_K_mol_atoms": null}, "ground_state": {"method": "r²SCAN", "program": "our DFT code", "energy_above_hull_meV_per_atom": 9, "magnetic_order": "none"}, "notes_on_the_results": {"notes": ["There are imaginary modes at 1 of the 4 wavevectors that were calculated. The lowest calculated mode is 66i cm⁻¹ at q = (1/2, 1/2, 0). It has 84% of its kinetic energy on O and 12% on Sr. O moves furthest. So the crystal would distort at 0 K, unless zero-point motion prevents it. Heat can make such a structure stable, which harmonic phonons can't show.", "The sums over the modes don't count as values, since they need every mode to be real. With every imaginary mode, which is 0.9% of all, taken as a real one of the same size, the sums over the zone give a mean frequency of 231 cm⁻¹, a zero-point energy of 42.9 meV per atom, and at 298 K an entropy of 31.9 and a heat capacity of 21.8 J/(K·mol of atoms). The lowest gap in the spectrum runs from 487 to 500 cm⁻¹."]}, "run_times": {"this_property": ["Our DFT code, r²SCAN single point (14 atoms, 200 k-points): 23 s on 4 vCPUs (AMD EPYC).", "Our DFT code, r²SCAN single point, 42 runs: from 18 s (14 atoms, 200 k-points) to 65 s (28 atoms, 100 k-points) on 16 vCPUs, summing to 30 min.", "Our DFT code, r²SCAN DFPT permittivity and Born charges with their ground state (14 atoms, 81 k-points, further k-points of its own for the field's response): 32 s on 16 vCPUs (AMD EPYC).", "phonopy, phonon spectrum and thermal properties from given force constants (14 atoms): 4 s on 4 vCPUs (AMD EPYC).", "phonopy, phonon density of states from given force constants (14 atoms): 3 s on 4 vCPUs (AMD EPYC).", "phonopy, phonon dispersion from given force constants (14 atoms): 2 s on 4 vCPUs (AMD EPYC).", "Together these used 8.1 vCPU-hours."]}}